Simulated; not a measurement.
{"formula": "Sr6NiPd", "space_group": "P-31c", "property": "electric field gradients and quadrupole couplings", "method": {"name": "r²SCAN", "program": "our DFT code", "known_error": "These runs use our DFT code's usual PAW data, as the ground state did."}, "notes": ["The gradients are for atoms at rest. Vzz is the tensor's principal value of largest size. A coupling is the size of eQVzz/h, for the isotope's tabulated quadrupole moment Q (Stone, IAEA, INDC(NDS)-0833, 2021).", "The gradients are those of the magnetic state, whose order, uneven filling of the orbitals or slight distortion can give a site a gradient or an asymmetry that the structure's symmetry forbids. Where it makes a site's atoms differ, the largest is given. An NQR line leaves out the hyperfine field of that order, which would split it."], "caution": "Some of these results are doubtful; see the notes after them.", "values": {"sites": {"Sr": {"Vzz_1e21_V_per_m2": -5.66, "asymmetry": 0.24, "isotope": "87Sr", "quadrupole_coupling_size_MHz": 41.7, "highest_NQR_line_MHz": 6.92}, "Ni": {"Vzz_1e21_V_per_m2": -0.04, "asymmetry": 0.0, "Vzz_axis": "along c", "isotope": "61Ni", "quadrupole_coupling_size_MHz": 0.175, "highest_NQR_line_MHz": 0.087}, "Pd": {"Vzz_1e21_V_per_m2": 0.74, "asymmetry": 0.0, "isotope": "105Pd", "quadrupole_coupling_size_MHz": 11.9, "highest_NQR_line_MHz": 3.56}}}, "structure": {"cell": {"a": 7.391, "c": 14.328}, "sites": [["Sr", "12i", 0.0089, 0.3301, 0.123], ["Ni", "2b", 0, 0, 0], ["Pd", "2c", "1/3", "2/3", 0.25]], "relaxed_in": "r²SCAN", "starting_structure": "a calculated one from the Alexandria database"}, "ground_state": {"method": "r²SCAN", "program": "our DFT code", "energy_above_hull_meV_per_atom": 47, "magnetic_order": "ferromagnetic", "kind_of_order_is_decided_in_this_method": false}, "notes_on_the_results": {"notes": ["At Ni, a coarser mesh of k-points changes the gradient by 22%.", "The gradient at Pd is what is left of large parts that cancel. In our repeats of gradients over 0.3 × 10²¹ V/m² that passed our other checks, our DFT code's and VASP's sizes differed by over a quarter at 3 of 36 sites of Pd.", "The gradient at Ni is less sure than the known error says. In our repeats of gradients over 0.3 × 10²¹ V/m² that passed our other checks, our DFT code's and VASP's sizes differed by over a quarter at 17 of 48 sites of Ni, against 4% of the sites of most other elements.", "At Sr and Pd, a coarser mesh of k-points may change the gradient by up to a quarter, or by 0.04 × 10²¹ V/m² where it is small.", "The remaining notes are on the crystal's structure and ground state.", "The magnetic order is undecided, since the lowest states are too close to rank with confidence. DFT often gives a metal weak moments that the real one lacks, so this one's may not be real."]}, "run_times": {"this_property": ["Our DFT code, r²SCAN single point with electric field gradients (16 atoms, 405 k-points, spin-polarised): 3.3 min on 16 vCPUs (Intel Xeon).", "Our DFT code, r²SCAN single point with electric field gradients on a coarser k-mesh as a check (16 atoms, 196 k-points, spin-polarised): 4.0 min on 16 vCPUs (Intel Xeon).", "Together these used 2.0 vCPU-hours."]}}